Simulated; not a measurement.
{"property": "capture of carriers at a defect's level", "host": "silicon", "formula": "Si", "space_group": "Fd-3m", "defect": "Ga on a site of Si next to Sn on a site of Si", "symbol": "Ga_Si–Sn_Si", "level": "(+1/0)", "series": ["Capture at the levels of Ga_Si–Sn_Si in silicon", "Capture at the (+1/0) level of Ga_Si in silicon, alone and with a neighbouring defect", "Capture at the (+1/0) level of Sn_Si in silicon, alone and with a neighbouring defect"], "method": "Every value is calculated by DFT, and not measured, in our plane-wave PAW DFT code. Each is under its method's name: the screened hybrid HSE06; DD-r²SCAN, which is r²SCAN with a share of 1/ε∞ = 0.089 of unscreened exact exchange; the middle-range hybrid HISS; or plain r²SCAN, whose gap is too narrow. The cell has 216 sites, on r²SCAN's lattice, with a shifted 2×2×2 k-mesh and smooth cutoffs centred on 300 eV (HSE06 and HISS) and 360 eV (DD-r²SCAN and r²SCAN). Each charge's start came from a search of many sites, shapes and spins in r²SCAN and HSE06, on an earlier build. HSE06 relaxed those starts. To find two states that a downhill path joins, one charge's structure is then given the other charge and relaxed. Each method relaxed both states at those spins, and followed each along the line through the minima, with closed shells kept unpolarised. Lower electronic states were searched for at both minima's structures, and not at the other points. The points take a looser SCF tolerance than the default, which moved a test's energy by under 0.2 meV. Where the carrier leaves its orbital on the defect, the difference of the two curves is extended as a straight line. Levels have Kumagai and Oba's correction (Phys. Rev. B 89, 195205), and count from that method's own band edges. Cross-sections follow Alkauskas, Yan and Van de Walle (Phys. Rev. B 90, 075202), on each method's anharmonic curves. All take HSE06's electron–phonon coupling with the bands within 26 meV of the edge, uncorrected for the cell's charge, and a point charge's Sommerfeld factor at HSE06's harmonic mean mass. That analysis is by our own code. There is no spin–orbit coupling, dispersion term, vibrational entropy or narrowing of the gap by vibrations.", "lab_check": {"result": "This kind missed most of the marks that were set before it was compared with measurements. Only its levels passed. The figures are HSE06's, mostly for Si, Ge and GaN, and no gate oxide or silicon nitride was checked.", "levels": "Passed in HSE06 and DD-r²SCAN, and missed in the other two. 55 of 57 were found, and missed by 0.13 eV on average (10% of the gap), and by up to 0.67. DD-r²SCAN's missed by 0.13, HISS's by 0.18 and r²SCAN's by 0.28. Differences within a host missed by 0.14 eV, which is 90% of their mean size, though those over 0.2 eV had the right sign in 93% of pairs. The only three in oxides (Ga₂O₃ and ZnO) were all about 0.4 eV too shallow (34 to 71% of their depth). HSE06's gaps of GaN and AlN are 8% too narrow, and the other hybrids' 5 to 16% too wide. Oxides' gaps may be further off.", "relaxation_energies": "Missed. 20 were too large by 0.17 eV on average (53% of the measured mean), as an offset and not a factor, and the other hybrids' were larger still. In GaN about 0.07 eV of that comes from how the measured ones are defined. Changes within a host were good to 28%, and those over 0.1 eV had the right sign in 96% of pairs. Ten phonon energies were 37% too low, largely as they leave out the ions beyond the cell.", "light": "Missed. All 16 energies were too low, by 0.45 eV on average (17%; DD-r²SCAN's missed by 12% and HISS's by 11%) and by up to 1.3 in ZnO, though changes over 0.2 eV within a host all had the right sign. Ten widths in GaN were within 11% on average, but their order was unreliable.", "cross_sections": "Missed badly. 30 of 44 got a value. The 16 that release under three times their relaxation energy were off by a median factor of 10, and by up to 10⁵. The other 14 were off by a median factor of about 6,000, and by up to 10¹⁰ or more, nearly all too low, as were all 7 at attractive centres.", "barriers": "Missed. The cross-sections' own had a value for only 11, which missed by 0.02 eV on average, or as much as their size. Of the 16 classical barriers on the curves, 8 were under 0.1 eV, and the rest were 0.12 to 2.3 eV. So a high barrier or a small cross-section here doesn't show that the real capture is slow."}, "known_error": "A random sample, of 69 levels of 25 defects, was repeated in HSE06 in a cell about twice as large, at one k-point. In gaps over 2 eV the levels moved by 0.3% of the gap on average, the relaxation energies by 1.5% of their mean and the barriers by 5% of theirs. In narrower gaps those were 1.3%, 7% and 27%, the last mostly in a few cases. Cross-sections typically moved under twofold, but at worst by over 10⁵ (in Ge). By the later, fuller set of those repeats, about one in nine distances between the minima, and one in seven Huang–Rhys factors, moved by 10% or more. Searching 26 crossings in all coordinates changed their barriers by about 20% of their mean, and lowered 5 by over 0.1 eV. In a small cell, VASP's HSE06 repeated 172 sums of the two relaxation energies to 0.3% of their mean in the wider gaps, and to 0.5% in the narrower. In one more it ended in another electronic state, and was 55% higher. A barrier that rests on an extended curve is rough. Searching 61 defects again, with three times the random moves, found a lower state at 7 of their 183 stable charges (4%).", "definitions": "Q is the mass-weighted distance along the straight line from the higher charge's minimum (x = 0) to the lower's (x = 1). A charge's relaxation energy is its energy at the other's structure above its own minimum. Its phonon energy is from the cell's curvature along Q about that minimum, and its Huang–Rhys factor counts the phonons in its relaxation. A barrier on the curves is the least classical energy at which the two states meet, with the carrier at its band's edge. Tunnelling or a crossing off the line can make a real activation energy far lower, and a repulsive centre's field adds to it. Marcus's is (released − λ)²/4λ, for the mean relaxation energy λ, where the two are within twofold. A capture is inverted if it releases more than the final charge's relaxation energy. Light's energies are vertical ones, between the level and that band's edge. They're given where they lie in the gap and both charges keep the carrier on the defect, and don't show that it glows. A width is at half height, for a Gaussian. It takes one vibration along the line for all those in the cell, and so is narrower than they would give wherever soft and stiff ones both take part. A cross-section is for direct capture by many phonons alone, into one final structure, and is the coefficient over √(3kT/m), with the density-of-states mass. It leaves out capture through excited or hydrogen-like states, other vibrations, Auger capture and light, so a real one can be far larger. The carrier is taken to be in its band, though many oxides trap holes by themselves. A host's atom between the sites, with an empty site beside it, has sometimes just swung aside by about 1 Å, with its bonds whole. A small v is a vacancy.", "notes_with_values_in_HSE06_unless_they_name_another_method": ["Some of these results are doubtful; see the notes after them."], "band_gap_eV": {"HSE06": 1.14, "DD-r²SCAN": 1.15, "HISS": 1.42, "r²SCAN": 0.77}, "level_above_valence_band_eV": {"HSE06": -0.11, "HISS": -0.07}, "distance_between_the_minima_u½Å": {"HSE06": 1.19, "HISS": 1.64}, "longest_move_of_an_atom_Å": {"HSE06": 0.07, "HISS": 0.11}, "states": [{"charge": 1, "net_spin_μB": 0, "structure_in_HSE06": "One Ga lies 0.36 Å from a 4-fold site of Si, with 3 Si at 2.36 Å and 1 Sn at 2.83 Å. One Sn lies on a 4-fold site of Si, with 3 Si at 2.53 Å and 1 Ga at 2.83 Å. Those two atoms are 2.83 Å apart.", "relaxation_energy_eV": {"HSE06": 0.04, "HISS": 0.09}, "phonon_energy_meV": {"HSE06": 18, "HISS": 17}, "Huang_Rhys_factor": {"HSE06": 1.9, "HISS": 5.4}}, {"charge": 0, "net_spin_μB": 1, "structure_in_HSE06": "One Ga lies on a 4-fold site of Si, with 3 Si at 2.37 Å and 1 Sn at 2.69 Å. One Sn lies on a 4-fold site of Si, with 3 Si at 2.53 Å and 1 Ga at 2.69 Å. Those two atoms are 2.69 Å apart.", "relaxation_energy_eV": {"HSE06": 0.09, "HISS": 0.15}, "phonon_energy_meV": {"HSE06": 23, "HISS": 22}, "Huang_Rhys_factor": {"HSE06": 3.8, "HISS": 6.6}}], "electron_capture": {"reaction": "Ga_Si–Sn_Si(+1) + e⁻ → Ga_Si–Sn_Si(0)", "centre": "attractive", "energy_released_eV": {"HSE06": 1.24, "HISS": 1.49}, "barrier_rests_on_an_extended_curve_in": "HSE06 and HISS", "barrier_on_the_curves_eV": {"HSE06": 2.45, "HISS": "2.0 to over 2.5, by where the extension begins"}, "Marcus's_barrier_eV": {"HISS": "over 2.5"}, "emitted_light_eV": {"HISS": 1.34}, "its_width_at_0_K_eV": {"HISS": 0.14}, "doubts_on_the_cross_section": "In HSE06 the capture releases over three times its relaxation energy, where one vibration gives far too little, and other routes usually take over. An attractive centre often captures much faster through its hydrogen-like states.", "direct_multiphonon_cross_section_at_300_K_cm²": {"HSE06": "under 1e-24"}, "in_HSE06": {"coupling_eV_per_u½Å": 0.0066, "coupling_taken_at": "Ga_Si–Sn_Si(+1)", "Sommerfeld_factor_at_300_K": 7.4}}, "hole_capture": {"reaction": "Ga_Si–Sn_Si(0) + h⁺ → Ga_Si–Sn_Si(+1)", "centre": "neutral", "energy_released_eV": {"HSE06": -0.11, "HISS": -0.07}, "barrier_on_the_curves_eV": {"HSE06": 0.11, "HISS": 0.08}, "Marcus's_barrier_eV": {"HISS": 0.08}, "absorbed_light_that_frees_the_carrier_eV": {"HISS": 0.08}, "no_cross_section": "No usable electron–phonon coupling was obtained."}, "agreement_between_methods": {"the_level_lies": {"outside the gap": "HSE06 and HISS"}, "the_electron's_capture_is": {"inverted": "HSE06 and HISS"}, "the_hole's_capture_is": {"not inverted": "HSE06 and HISS"}, "range_of_λ_among_the_hybrids_as_percent_of_its_mean": 64}, "atoms_in_HSE06": {"orbital_that_takes_the_carrier": "By Löwdin's projections at x = 0.5 and one k-point, which can make like atoms differ, it has 18% on Sn1 (mostly p) and 11% on Ga1 (mostly p), and 19% on the half of the atoms that is furthest from the defect.", "bonds_and_near_distances_that_change_most_Å_from_+1_to_0": ["Ga1–Sn1 2.831 → 2.690", "Si3–Si7 2.385 → 2.359", "Si8–Si2 2.384 → 2.359", "Si9–Si1 2.384 → 2.359", "Si11–Si6 2.378 → 2.354", "Si5–Si10 2.377 → 2.354"], "columns": "atom | place at x = 0, in Å from the defect's middle | move to x = 1, in Å | moments at x = 0 and 1, in μB", "nearest_atoms": ["Ga1 | -0.82 0.82 0.82 | 0.04 -0.04 -0.04 | 0.00 0.14", "Sn1 | 0.82 -0.82 -0.82 | -0.04 0.04 0.04 | 0.00 0.23", "Si1 | -2.00 -0.85 2.00 | -0.01 0.03 0.01 | 0.00 0.03", "Si2 | -2.00 2.00 -0.85 | -0.01 0.01 0.03 | 0.00 0.03", "Si3 | 0.85 2.00 2.00 | -0.03 0.01 0.01 | 0.00 0.03", "Si4 | 2.20 0.78 -2.20 | 0.00 -0.04 0.00 | 0.00 0.03", "Si5 | 2.20 -2.20 0.78 | 0.01 -0.01 -0.04 | 0.00 0.03", "Si6 | -0.78 -2.20 -2.20 | 0.04 -0.01 -0.01 | 0.00 0.03", "Si7 | -0.59 3.34 3.34 | 0.00 0.01 0.01 | 0.00 0.03", "Si8 | -3.34 3.34 0.59 | -0.01 0.01 0.00 | 0.00 0.03", "Si9 | -3.34 0.59 3.34 | -0.01 0.00 0.01 | 0.00 0.03", "Si10 | 3.49 -3.49 -0.75 | 0.01 -0.01 0.00 | 0.00 0.03", "Si11 | 0.75 -3.49 -3.49 | 0.00 -0.01 -0.01 | 0.00 0.03"]}, "curves_in_HSE06": {"columns": "x | Q in u½Å | the cell's energy in eV above its own minimum, of Ga_Si–Sn_Si(+1) | of Ga_Si–Sn_Si(0). Brackets mark a point that the curve leaves out, as one charge's electrons are changing their state there or before it, and a dash one that wasn't obtained.", "points": ["-6.48 | -7.73 | 2.600 | –", "-4.79 | -5.73 | 1.406 | (2.313)", "-3.18 | -3.80 | 0.608 | 1.314", "-1.55 | -1.85 | 0.142 | 0.528", "0.00 | 0.00 | 0.000 | 0.087", "0.25 | 0.30 | 0.003 | 0.050", "0.50 | 0.60 | 0.014 | 0.022", "0.75 | 0.90 | 0.029 | 0.006", "1.00 | 1.19 | 0.035 | 0.000", "2.25 | 2.68 | (0.172) | 0.121", "3.88 | 4.63 | (0.748) | 0.723", "4.69 | 5.61 | – | 1.486", "5.47 | 6.53 | – | 2.652"]}, "host_crystal": {"primitive_cell_Å": ["0.0000 2.7221 -2.7221", "-2.7221 -2.7221 0.0000", "0.0000 2.7221 2.7221"], "supercell_matrix": [[-3, -6, -3], [-3, 0, 3], [-3, 0, -3]], "nearest_image_Å": 16.3, "means_over_directions_in_HSE06": {"optical_permittivity": 11.22, "static_permittivity": 11.2}, "masses_of_one_band_and_valley_in_HSE06": {"electron": {"density_of_states": 0.32, "harmonic_mean": 0.26}, "hole": {"density_of_states": 0.57, "harmonic_mean": 0.22}}}, "notes_on_the_results": {"notes_with_values_in_HSE06_unless_they_name_another_method": ["In HSE06 and HISS the level lies outside the gap, so one of the two charges would give up its carrier to a band.", "In DD-r²SCAN and r²SCAN a carrier spread over the cell on relaxing, so there are no values.", "In HISS the range of the electron's barrier includes an extension from a point at which two orbitals seem to mix, which tends to be too high."]}, "run_times": ["HSE06 relaxation and search for lower electronic states in our DFT code, 3 runs (216 atoms): 31 to 36 s each on one H100.", "HSE06 in our DFT code: both charges' relaxations, the points of both curves, and the searches for lower electronic states (216 atoms): 274 s on one H100.", "HSE06 relaxation of the perfect supercell, and band edges in the primitive cell, in our DFT code (216 atoms): 23 s on one H200.", "HSE06 electron–phonon couplings with the band edges in our DFT code (216 atoms): 240 s on one H100.", "DD-r²SCAN in our DFT code: both charges' relaxations, the points of both curves, and the searches for lower electronic states (216 atoms): 481 s on one H100.", "DD-r²SCAN relaxation of the perfect supercell, and band edges in the primitive cell, in our DFT code (216 atoms): 19 s on one H200.", "HISS in our DFT code: both charges' relaxations, the points of both curves, and the searches for lower electronic states (216 atoms): 298 s on one H100.", "HISS relaxation of the perfect supercell, and band edges in the primitive cell, in our DFT code (216 atoms): 29 s on one H100.", "r²SCAN in our DFT code: both charges' relaxations, the points of both curves, and the searches for lower electronic states (216 atoms): 2,350 s on 32 vCPUs (AMD EPYC).", "r²SCAN relaxation of the perfect supercell, and band edges in the primitive cell, in our DFT code (216 atoms): 34 s on 32 vCPUs (AMD EPYC)."]}